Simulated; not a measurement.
{"formula": "IrSe2F", "space_group": "C2/m", "property": "band gap", "method": {"name": "HSE06, without phonons or spin–orbit coupling, but for the values that name the coupling", "program": "dft", "known_error": "We have no test on such crystals, and in our tests on nine compounds of Pd, Pt or Ir without moments, none an oxide, fluoride or chloride, HSE06 missed the measured gap by 0.3 eV on average, either way."}, "notes": ["In our tests on eight semiconductors of Ru or Ir, HSE06's gaps were 0.3 eV wider than measured on average, and r²SCAN's were the nearer in six.", "HSE06's band edges were sought on its k-mesh, at points where the ground state's bands lie at or near their edges, and where its own levels pointed to a narrower gap. So a place that symmetry doesn't fix is usually taken from those bands, and is only rough.", "The change that spin–orbit coupling makes to the gap is from HSE06 made self-consistent with it.", "Coordinates of k are in the reciprocal axes of the conventional cell."], "values": {"band_gap_eV": 1.12, "gap_type": "indirect", "valence_top_at": "near k = (0.43, 0.02, 0.31)", "conduction_bottom_at": "zone-boundary point k = (0, 1, 0.5)", "least_direct_gap_eV": 1.42, "least_direct_gap_at": "near k = (0.44, 0, 0.28)", "band_gap_with_spin_orbit_eV": 1.13, "least_direct_gap_with_spin_orbit_eV": 1.39}, "structure": {"cell": {"a": 6.449, "b": 10.098, "c": 4.635, "beta": 95.23}, "sites": [["Ir", "4g", 0, 0.1685, 0], ["Se", "8j", 0.1952, 0.328, 0.291], ["F", "4i", 0.1374, 0, 0.2235]], "relaxed_in": "r²SCAN", "starting_structure": "a calculated one from the Alexandria database"}, "ground_state": {"method": "r²SCAN", "program": "dft", "energy_above_hull_meV_per_atom": 34, "band_gap_eV": 0.4, "band_gap_with_spin_orbit_eV": 0.41, "magnetic_order": "none"}, "run_times": {"this_property": ["HSE06 single point with band energies, 2 runs (8 atoms): 10 s (24 k-points, bands at 3 k-points) and 25 s (96 k-points, bands at 5 k-points) on 16 vCPUs (AMD EPYC).", "HSE06+SOC single point with band energies (8 atoms, 24 k-points, bands at 3 k-points): 67 s on 16 vCPUs (AMD EPYC).", "Together these used 27 vCPU-minutes."]}}